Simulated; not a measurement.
{"formula": "Zr6Co2N", "space_group": "P2_1/c", "property": "electric field gradients and quadrupole couplings", "method": {"name": "r²SCAN", "program": "dft", "known_error": "In our tests on 74 crystals, 83 quadrupole couplings of various elements lay typically 10% from the measured ones, and within 25% four times in five, though small ones can be far off."}, "notes": ["The gradients are for atoms at rest. Vzz is the tensor's principal value of largest size. A coupling is the size of eQVzz/h, for the isotope's tabulated quadrupole moment Q (Stone, IAEA, INDC(NDS)-0833, 2021). A site's number counts its element's sites in the structure's order."], "caution": "Some of these results are doubtful; see the notes after them.", "values": {"sites": {"Zr1": {"Vzz_1e21_V_per_m2": 6.23, "asymmetry": 0.38, "isotope": "91Zr", "quadrupole_coupling_size_MHz": 26.5, "highest_NQR_line_MHz": 7.74}, "Zr2": {"Vzz_1e21_V_per_m2": 4.91, "asymmetry": 0.74, "isotope": "91Zr", "quadrupole_coupling_size_MHz": 20.9, "highest_NQR_line_MHz": 5.77}, "Zr3": {"Vzz_1e21_V_per_m2": 5.46, "asymmetry": 0.64, "isotope": "91Zr", "quadrupole_coupling_size_MHz": 23.2, "highest_NQR_line_MHz": 6.53}, "Co": {"Vzz_1e21_V_per_m2": 5.57, "asymmetry": 0.13, "Vzz_axis": "at 51° to its shortest bond (to Zr)", "isotope": "59Co", "quadrupole_coupling_size_MHz": 56.6, "highest_NQR_line_MHz": 12.1}, "N": {"Vzz_1e21_V_per_m2": -0.85, "asymmetry": 0.53, "isotope": "14N", "quadrupole_coupling_size_MHz": 0.422, "highest_NQR_line_MHz": 0.372}}}, "structure": {"cell": {"a": 5.805, "b": 6.263, "c": 10.528, "beta": 121.9}, "sites": [["Zr", "4e", 0.1014, 0.0318, 0.2414], ["Zr", "4e", 0.2419, 0.685, 0.0624], ["Zr", "4e", 0.3784, 0.1822, 0.0659], ["Co", "4e", 0.3146, 0.1026, 0.7559], ["N", "2a", 0, 0, 0]], "relaxed_in": "r²SCAN", "starting_structure": "a calculated one from the Alexandria database"}, "ground_state": {"method": "r²SCAN", "program": "dft", "energy_above_hull_meV_per_atom": 39, "magnetic_order": "none"}, "notes_on_the_results": {"notes": ["Among the atoms of Co, Vzz lies along 2 different directions.", "By Löwdin's projections, Co's d orbitals hold 7.91 electrons, and dxy + dx²−y² − (dxz + dyz)/2 − dz² is 0.00, with z along the axis of Vzz. These counts move charge from anions to cations, so they compare only between sites with like neighbours, and to about 0.03 electron. A positive imbalance makes Vzz more positive, but uneven p orbitals, which aren't counted, often outweigh it.", "At Zr1, Zr2, Zr3 and N, a coarser mesh of k-points may change the gradient by up to a quarter, or by 0.04 × 10²¹ V/m² where it is small."]}, "run_times": {"this_property": ["r²SCAN single point with electric field gradients, 2 runs (18 atoms): 26 s (560 k-points) and 36 s (294 k-points) on 16 vCPUs.", "r²SCAN single point (18 atoms, 294 k-points): 48 s on 16 vCPUs (Intel Xeon).", "Together these used 29 vCPU-minutes."]}}